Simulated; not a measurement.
{"material": "amorphous Zr₅₅Si₃₇La₈ oxide", "nominal_atomic_percent": {"La": 2.7, "O": 66.22, "Si": 12.5, "Zr": 18.58}, "how_its_cells_were_made": "The learned potential PET-MAD-S 1.6 cooled 6 melts of about 101 atoms (starting temperature 3500 to 4300 K) at 77 to 95 K/ps, with its pressure corrected to DFT's, to 45% of their starting temperature, and then to 300 K in a few ps. VASP, in r²SCAN+rVV10 without spin, then relaxed each glass's atoms and volume at 0 K. Springs kept the hot anions from pairing. So fast a quench leaves more disorder than a real glass has, and the composition may really crystallise or unmix.", "cell": "Number 2 of 6. One cell's values scatter about the glass's.", "atoms_in_the_cell": {"La": 4, "O": 66, "Si": 12, "Zr": 18}, "structure": {"method": "A learned potential's quench, last relaxed in r²SCAN+rVV10 by our DFT code.", "cubic_cell_side_angstrom": 10.984, "positions_angstrom": {"La": [[4.4, 1.65, 3.28], [9.88, 3.94, 10.57], [10.46, 9.19, 1.13], [7.56, 0.69, 2.21]], "O": [[5.5, 10.5, 2.86], [0.15, 3.22, 2.44], [8.72, 6.68, 9.22], [0.49, 0.71, 5.44], [4.77, 4.16, 4.71], [7.28, 3.2, 6.55], [3.85, 9.29, 0.81], [7.07, 8.32, 5.19], [3.23, 7.06, 2.14], [9.57, 9.45, 9.66], [0.43, 6.34, 2.03], [8.55, 5.68, 6.76], [1.25, 10.07, 9.0], [0.28, 0.35, 2.94], [1.29, 1.7, 7.77], [8.16, 4.18, 9.06], [2.63, 3.63, 3.63], [7.98, 2.56, 0.42], [8.01, 5.41, 1.22], [4.92, 2.31, 1.05], [0.26, 8.51, 3.49], [7.04, 10.33, 9.92], [6.08, 7.29, 10.34], [2.48, 4.52, 1.42], [3.47, 0.1, 9.86], [6.74, 8.17, 7.89], [4.65, 0.31, 7.15], [10.87, 6.16, 4.79], [2.8, 5.97, 4.97], [7.28, 10.41, 6.7], [6.71, 7.55, 2.61], [3.02, 8.7, 4.67], [1.34, 10.82, 0.55], [9.97, 0.17, 7.66], [0.99, 5.2, 10.1], [6.31, 5.46, 8.13], [0.83, 3.53, 5.39], [4.37, 8.96, 8.88], [0.75, 7.07, 8.22], [7.67, 1.54, 8.42], [5.92, 1.6, 5.27], [5.41, 5.06, 2.18], [8.73, 1.04, 4.33], [3.29, 1.84, 5.43], [5.3, 4.05, 10.28], [9.15, 8.54, 6.89], [10.59, 1.73, 10.04], [0.89, 9.21, 6.34], [9.16, 7.1, 3.0], [2.84, 2.64, 10.19], [8.42, 8.02, 0.75], [6.71, 2.8, 2.9], [9.88, 2.33, 6.45], [4.62, 3.04, 7.22], [4.15, 7.27, 6.85], [4.88, 7.2, 4.24], [9.11, 3.73, 4.47], [5.34, 1.77, 9.52], [7.12, 5.75, 4.47], [2.31, 4.91, 7.61], [3.26, 6.93, 10.02], [2.27, 1.89, 1.86], [1.15, 8.13, 0.04], [9.09, 0.02, 0.76], [10.72, 4.6, 7.98], [2.69, 10.58, 2.96]], "Si": [[7.97, 5.63, 8.25], [1.02, 5.48, 8.46], [1.6, 0.42, 2.01], [4.63, 1.67, 6.32], [3.61, 7.34, 5.38], [0.02, 1.21, 6.93], [4.4, 2.66, 10.53], [8.03, 6.9, 1.85], [10.74, 6.91, 3.39], [6.54, 7.18, 4.21], [7.59, 8.82, 6.65], [1.73, 3.39, 2.3]], "Zr": [[7.66, 8.31, 9.84], [1.23, 9.86, 4.62], [4.9, 6.97, 8.77], [10.45, 2.2, 4.21], [6.56, 3.89, 1.06], [3.78, 5.36, 3.11], [2.76, 3.94, 5.88], [6.78, 3.83, 4.68], [4.17, 9.0, 2.63], [10.11, 4.74, 5.97], [1.96, 6.38, 0.55], [2.74, 9.13, 10.11], [1.62, 1.08, 9.64], [6.39, 3.25, 8.44], [10.81, 8.84, 7.99], [8.01, 1.23, 6.35], [5.26, 10.75, 8.93], [8.94, 0.46, 9.73]]}}, "density": {"method": "The volume that VASP's r²SCAN+rVV10 gave after the learned potential's quench.", "known_error": "It was 4% from the measured density (root mean square) in 45 oxide glasses and dense films.", "g_per_cm3": 4.5}, "thermal_conductivity": {"method": "Calculated by the harmonic theory of Allen and Feldman, in r²SCAN+rVV10 without spin, by our plane-wave PAW DFT code. That relaxed the cell's atoms again at its volume, to 0.003 eV/Å, and found its force constants by perturbation theory, at 500 eV and Γ. They were interpolated to 4×4×4 wavevectors, with the long-ranged forces of the Born charges. A mode's diffusivity sums its couplings to the others by the heat flux, and we gave that sum's delta function a Gaussian's standard deviation of 1.2 meV, which is four spacings of the lower half of the modes. The modes have Bose–Einstein statistics, and the structure is frozen at every temperature. Anharmonicity, the long free paths of sound waves, any electrons' heat and a film's interfaces are left out.", "known_error": "It usually reads low, and it failed its check on films. For about 55 bulk oxide glasses at room temperature, it gave a median 0.8 of the measured value, and 0.65 to 1.1 for eight in ten. About a quarter of those were measured as diffusivities, which we multiplied by our own heat capacities. For 19 oxide and nitride films the median was 0.8 too, but that range was 0.5 to 1.6, and it predicted the changes between one laboratory's films no better than assuming none. In–Zn and In–Ga–Zn oxides read 0.45 to 0.75, and no oxide of Hf or Zr could be checked. Other temperatures are nearly unchecked, and the cold values can be much lower still, as Si₃N₄'s was at 100 K.", "at_300_k_w_per_m_k": 0.785, "along_x_y_and_z_at_300_k_w_per_m_k": [0.787, 0.766, 0.802], "by_temperature_w_per_m_k": {"100 K": 0.408, "150 K": 0.556, "200 K": 0.659, "250 K": 0.732, "300 K": 0.785, "400 K": 0.852, "500 K": 0.891, "600 K": 0.915}}, "dielectric_response": {"method": "Perturbation theory in r²SCAN+rVV10 by our DFT code, on a shifted 2×2×2 mesh, with the ions' part from the harmonic modes at Γ. One soft mode can dominate that part in a cell.", "known_error": "These weren't themselves checked against measurements. In 356 oxide cells both constants were a median 2% above those of a method in VASP, whose static constant erred by about 25% against measured oxides. That one was 1.6 to 1.8 times too high for five of nine films with much La or Zr, and only 0.4 to 0.6 of the four highest measured constants, those of Nb₂O₅, SrTa₂O₆, LaLuO₃ and a bismuth borate.", "electronic_dielectric_constant": 3.72, "static_dielectric_constant": 22.0, "mean_born_charges_e": {"La": 4.2, "O": -2.25, "Si": 3.48, "Zr": 5.0}}, "run_times": ["r²SCAN+rVV10 relaxation, perturbation theory with a field and Allen–Feldman sums in our DFT code (100 atoms): 508 s on 16 vCPUs (AMD EPYC)."]}